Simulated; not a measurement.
{"formula": "TiAgZn4", "space_group": "P4/mmm", "property": "magnetic ground state among collinear orders", "method": {"name": "r²SCAN", "program": "dft", "known_error": "On metals with no moment on V to Ni or in an f shell in our tests, it told rightly whether a magnet has a net moment or is an antiferromagnet in 4 of 7, gave moments to 7 of 18 that have no magnetic order, and made weak magnets' moments several times too large. Its competing phases and elements may have used any of our builds. Put on one zero, their energies agreed within 0.13 meV per atom in nine of ten, but about one magnetic run in fifty ended in another state."}, "notes": ["The moments are spins alone, and a site's is that within a sphere whose radius is about 0.4 of its atom's shortest bond.", "r²SCAN can give a metal moments that are too large, or that the real one lacks, and can choose the wrong order."], "caution": "Some of these results are doubtful; see the notes after them.", "structure": {"cell": {"a": 2.864, "c": 10.922}, "sites": [["Ti", "1a", 0, 0, 0], ["Ag", "1d", 0.5, 0.5, 0.5], ["Zn", "2g", 0, 0, 0.3274], ["Zn", "2h", 0.5, 0.5, 0.1735]], "relaxed_in": "r²SCAN", "starting_structure": "a calculated one from the Alexandria database"}, "values": {"magnetic_order": "antiferromagnetic", "kind_of_order_is_decided_in_this_method": false, "net_moment_μB_per_formula_unit": 0.0, "site_moments_μB": {"Ti": [0.79, -0.79]}, "list_of_orders": [{"order": "spins opposed in 1/4 of the Ti–Ti pairs at 2.87 Å, half at 4.06 Å and all at 10.86 Å", "energy_meV_per_magnetic_atom": -5.9}, {"order": "the ground state's order (spins opposed in none of the Ti–Ti pairs at 2.87 Å, none at 4.06 Å and all at 10.86 Å)", "energy_meV_per_magnetic_atom": -2.9}, {"order": "parallel spins", "energy_meV_per_magnetic_atom": 0}, {"order": "spins opposed in half of the Ti–Ti pairs at 2.87 Å, all at 4.06 Å and none at 10.86 Å (0.6 μB on Ti)", "energy_meV_per_magnetic_atom": 14.8}, {"order": "spins opposed in all of the Ti–Ti pairs at 2.87 Å, none at 4.06 Å and all at 10.86 Å (0.4 μB on Ti)", "energy_meV_per_magnetic_atom": 48}]}, "ground_state": {"method": "r²SCAN", "program": "dft", "energy_above_hull_meV_per_atom": 47}, "notes_on_the_results": {"notes": ["By their coarse meshes of k-points, the list's energies can be several meV off.", "The magnetic order is undecided, since the lowest states are too close to rank with confidence. One of them has a net moment of 1.0 μB per formula unit, and the values are for another. Spins are parallel out to 10.33 Å, and opposed in all of the Ti–Ti pairs at 10.92 Å and in all at 11.29 Å. The spins form alternating (001) layers, 10.9 Å apart.", "This is the lowest state found from nine collinear starts. The list's distances and energies, per Ti, are from rougher runs with fewer k-points, on the structure relaxed from parallel spins. With the two compared states relaxed and with the full k-points, this state lies 0.6 meV per Ti below parallel spins. The order that is lowest in the list ends 1.6 meV per Ti above this one. The list leaves out further states, from +21 up."]}}